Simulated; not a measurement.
{"formula": "TlPdPu2S4", "space_group": "Cmcm", "property": "band gap", "method": {"name": "HSE06, without phonons or spin–orbit coupling", "program": "dft", "known_error": "In our tests HSE06 left no gap in two magnets that are measured to have one of about 1 eV or more."}, "notes": ["The calculation keeps the crystal's symmetry, so it could miss a gap that needs orbitals or charges to order, or atoms to pair.", "Spin–orbit coupling, which is left out, can open a gap in a partly filled 4d or 5d shell.", "The remaining notes are on the crystal's structure and ground state.", "A partly filled 5f shell has several states in r²SCAN, and a calculation can end in one that is up to 0.1 eV per atom above the lowest, with another gap and another ranking of the magnetic orders. In our tests, r²SCAN's volumes for metals with moments on plutonium ran from 6% too small to 10% too large.", "The ground state's moments on plutonium are the spins alone, without the orbital moments that spin–orbit coupling brings. The real moments on plutonium, and their order, may be quite different, and in many such metals they vanish.", "DFT can miss strong correlation in the 5f bands of plutonium, so the real states at the Fermi level may be quite different.", "r²SCAN can give a metal moments that are too large, or that the real one lacks, and can choose the wrong order."], "caution": "The crystal's structure or ground state is in some doubt; see the notes after the results.", "structure": {"cell": {"a": 4.006, "b": 13.795, "c": 13.965}, "sites": [["Tl", "4c", 0, 0.1134, 0.25], ["Pd", "4c", 0, 0.8374, 0.25], ["Pu", "8f", 0, 0.3673, 0.0648], ["S", "4a", 0, 0, 0], ["S", "4c", 0, 0.4347, 0.25], ["S", "8f", 0, 0.264, 0.605]], "relaxed_in": "r²SCAN", "starting_structure": "a calculated one from the Alexandria database"}, "values": {"band_gap_eV": 0.0}, "ground_state": {"method": "r²SCAN", "program": "dft", "energy_above_hull_meV_per_atom": 56, "band_gap_eV": 0.0, "band_gap_with_spin_orbit_eV": 0.0, "magnetic_order": "ferrimagnetic"}, "notes_on_the_results": {"notes": ["It isn't counted as a half-metal in HSE06: the minority spin has a gap of 1.99 eV, but the Fermi level lies at or beyond its lower edge.", "The remaining notes are on the crystal's structure and ground state.", "Spin–orbit coupling takes the ground state's density of states at the Fermi level from 0.66 to 0.86 per eV per atom. So large a change may come from a sharp peak, and is then unreliable."]}, "run_times": {"this_property": ["HSE06 single point with band energies, 3 runs (16 atoms, 40 k-points, bands at 8 k-points, spin-polarised): 14 to 34 min each on 32 vCPUs (Intel Xeon), summing to 71 min.", "PBEsol+U single point, 3 runs (16 atoms, 12 k-points, spin-polarised): 30 to 69 s each on 4 vCPUs (Intel Xeon), summing to 2.4 min.", "PBEsol+U search for the lowest filling of the orbitals (16 atoms, 12 k-points, spin-polarised, light settings): 2.9 min on 4 vCPUs (Intel Xeon).", "HSE06 single point with band energies, with its SCF unconverged, 2 runs (16 atoms, 40 k-points, bands at 8 k-points, spin-polarised): 4.0 to 5.0 min each on 32 vCPUs (Intel Xeon).", "Together these used 43 vCPU-hours."]}}